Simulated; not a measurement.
{"formula": "Mn2Pt5Si", "space_group": "Pbam", "property": "altermagnetism and spin splitting", "method": {"name": "r²SCAN", "program": "dft", "known_error": "Its classing of a given order agreed with a second analysis for all 137 antiferromagnets in our tests, so it is as sure as the calculated order and structure."}, "notes": ["The values leave out spin–orbit coupling.", "The remaining notes are on the crystal's structure and ground state.", "r²SCAN can give a metal moments that are too large, or that the real one lacks, and can choose the wrong order."], "values": {"is_altermagnet": false, "largest_spin_moment_within_a_sphere_μB": 4.11, "best_other_order_less_best_altermagnet_meV_per_magnetic_atom": -13}, "structure": {"cell": {"a": 5.471, "b": 10.661, "c": 4.015}, "sites": [["Mn", "4g", 0.179, 0.1425, 0], ["Pt", "2b", 0, 0, 0.5], ["Pt", "4g", 0.1885, 0.399, 0], ["Pt", "4h", 0.0601, 0.7359, 0.5], ["Si", "2d", 0, 0.5, 0.5]], "relaxed_in": "r²SCAN", "starting_structure": "a calculated one from the Alexandria database"}, "ground_state": {"method": "r²SCAN", "program": "dft", "energy_above_hull_meV_per_atom": 40, "magnetic_order": "antiferromagnetic"}, "notes_on_the_results": {"notes": ["In the calculated order, spins are parallel out to 3.62 Å, and opposed in all of the Mn–Mn pairs at 4.02 Å and in none at 4.64 Å. The real crystal's pattern can be another.", "It isn't an altermagnet, since a translation takes one spin's atoms to the other's, which makes the two spins' bands the same at every k-point. Of the orders that were searched, the best altermagnet lies 13 meV per Mn higher. That compares the best order of each sort on the structure and k-points of the search's rougher runs, and so leaves out what each gains by relaxing."]}}